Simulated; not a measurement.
{"formula": "GaV4S8", "space_group": "F-43m", "property": "relaxed structure and ground state", "method": {"name": "PBE0", "program": "dft", "in_general": "The crystal is relaxed with density functional theory in a plane-wave PAW code, using PBE0, a hybrid functional with a quarter of exact exchange, with spin. DFT starts from a learned potential's guess (PET-MAD or PET-OMat) where that lies near the starting structure, and from the starting structure too where the guess goes far. A few collinear magnetic orders are tried wherever a moment survives, and the relaxation keeps the starting symmetry unless such an order lowers it. All this is at 0 K, for perfectly ordered crystals, without zero-point energy, spin–orbit coupling, a Hubbard U or long-range dispersion forces. Here r²SCAN relaxes each crystal first and searches its magnetic orders. PBE0 then relaxes it again on a coarser k-mesh, and its energy is corrected to the usual mesh by the change that r²SCAN shows between the two. In HSE06, where we tested it, that leaves an error of about 2 meV per atom in an insulator, and up to 20 in a metal. Where both functionals give a crystal no moments and a gap of over 0.15 eV, and r²SCAN shows that the coarser mesh displaces its structure, that is corrected in the same way."}, "caution": "Some of these results are doubtful; see the notes after them.", "structure": {"cell": {"a": 9.881}, "sites": [["Ga", "4a", 0, 0, 0], ["V", "16e", 0.3867, 0.3867, 0.3867], ["S", "16e", 0.1341, 0.1341, 0.1341], ["S", "16e", 0.6227, 0.6227, 0.6227]], "relaxed_in": "PBE0", "starting_structure": "a measured one from the Crystallography Open Database", "before_relaxation": {"space_group": "F-43m", "cell": {"a": 9.661}, "sites": [["Ga", "4a", 0, 0, 0], ["V", "16e", 0.394, 0.394, 0.394], ["S", "16e", 0.1358, 0.1358, 0.1358], ["S", "16e", 0.6293, 0.6293, 0.6293]]}}, "values": {"volume_Å3_per_atom": 18.55, "density_g_per_cm3": 3.65, "band_gap_eV": 1.72, "least_direct_gap_eV": 1.83, "magnetic_order": "ferromagnetic", "net_spin_moment_μB_per_formula_unit": 7.0, "largest_atomic_spin_moment_μB": 1.68}, "measured": ["Measured at an unlisted temperature: a = 9.661 Å (Pocha et al., Chemistry of Materials 12, 2882, 2000; COD 4002263). The relaxed volume is 7.0% larger. In the measured cell, the relaxed fractional coordinates put every atom within 0.13 Å of its measured place."], "notes_on_the_results": {"notes": ["Relaxed GaV₄S₈: space group F-43m, 13 atoms in the primitive cell, 18.55 Å³ per atom, 3.65 g/cm³", "Neighbours: Ga has 4 S at 2.30 Å [GaS₄ tetrahedron]. V has 6 S (3 at 2.34 and 3 at 2.51 Å) [VS₆ octahedron, angles 80 to 94°]. S1 has 1 Ga at 2.30 Å and 3 V at 2.51 Å. S2 has 3 V at 2.34 Å. The shortest V–V distance is 3.17 Å.", "Formation energy: −1.236 eV per atom, from α-Ga (space group Cmce), bcc V (space group Im-3m) and orthorhombic S₈ (space group Fddd).", "Magnetism: ferromagnetic, with a net moment of 7.00 μB per formula unit (μ₀M = 0.338 T). The moments within atomic spheres, whose radii are about 0.4 of each atom's shortest bond and so grow with it, are V 1.68 and 1.50; S1 −0.05; S2 −0.07 and −0.13 μB. r²SCAN's lowest order has no gap, so the orders were also searched in r²SCAN with a U, and its best with opposed spins was then relaxed in PBE0 too. In PBE0 that lies 3.8 meV per V above parallel spins. In r²SCAN itself, the best order with opposed spins lies 13.5 meV per V above parallel spins. The parallel state has little or no gap there.", "This order strains the crystal by up to 0.5% and shifts atoms by up to 0.06 Å, which is averaged out in the structure above. Before that averaging, half of V has 6 S at 2.30 to 2.55 Å and half has 6 S (2 at 2.36, 1 at 2.37 and 3 at 2.50 Å).", "PBE0 began from r²SCAN's result, and ran on a coarser k-mesh. r²SCAN makes this crystal a metal, unlike PBE0, so it can't correct the energy for that mesh, which may leave it off by a few meV per atom.", "r²SCAN had relaxed the crystal to 17.57 Å³ per atom.", "Band gap (PBE0): 1.72 eV, from the top of the valence bands at X in the majority spin to the bottom of the conduction bands at Γ in the other. The least direct gap within one spin is 1.83 eV, at a point near k = (0.5, 0.5, 0). Here k is in the reciprocal axes of the conventional cell. On this structure r²SCAN has no gap."]}, "run_times": {"this_calculation": ["r²SCAN single point, 10 runs: from 7 s (13 atoms, 5×5×5 k-mesh, light settings) to 51 s (26 atoms, 32 k-points, spin-polarised) on 4 vCPUs (AMD EPYC), summing to 3.3 min.", "r²SCAN single point, 8 runs (spin-polarised): from 13 s (26 atoms, 108 k-points, light settings) to 73 s (26 atoms, 200 k-points) on 16 vCPUs, summing to 4.4 min.", "r²SCAN relaxation, 3 runs (spin-polarised): from 13 s (13 atoms, 6×6×6 k-mesh, 6 steps) to 70 s (26 atoms, 96 k-points, 11 steps) on 16 vCPUs (AMD EPYC), summing to 99 s.", "r²SCAN+U single point, 4 runs: from 4 s (13 atoms, 4×4×4 k-mesh, light settings) to 2.4 min (26 atoms, 32 k-points, spin-polarised, light settings) on 4 vCPUs (AMD EPYC), summing to 3.2 min.", "r²SCAN+U single point (26 atoms, 32 k-points, spin-polarised, light settings): 58 s on 16 vCPUs (Intel Xeon).", "r²SCAN+U search for the lowest filling of the orbitals, 2 runs (13 atoms, 16 k-points, spin-polarised, light settings): 6 to 62 s each on 4 vCPUs (AMD EPYC).", "r²SCAN+U single point, 10 runs (spin-polarised): from 6 s (13 atoms, 3×3×3 k-mesh, light settings) to 45 s (13 atoms, 4×4×4 k-mesh) on 4 vCPUs (AMD EPYC), summing to 4.3 min.", "r²SCAN+U single point (26 atoms, 108 k-points, spin-polarised): 97 s on 16 vCPUs (Intel Xeon).", "PBE0 single point, 2 runs (13 atoms, 4×4×4 k-mesh, spin-polarised): 47 s to 1.7 min each on 16 vCPUs.", "PBE0 single point, 3 runs (26 atoms, 32 k-points, spin-polarised): 44 s to 3.2 min each on 32 vCPUs, summing to 5.4 min.", "PBEsol+U single point, 5 runs (spin-polarised): from 4 s (13 atoms, 16 k-points) to 19 s (26 atoms, 8 k-points) on 4 vCPUs (AMD EPYC), summing to 58 s.", "PBEsol+U search for the lowest filling of the orbitals, 4 runs (spin-polarised, light settings): from 38 s (13 atoms, 16 k-points) to 5.2 min (26 atoms, 8 k-points) on 4 vCPUs (AMD EPYC), summing to 13 min.", "PBEsol+U single point, 15 runs (spin-polarised): from 6 s (13 atoms, 16 k-points) to 21 s (26 atoms, 8 k-points) on 4 vCPUs (AMD EPYC), summing to 3.5 min.", "PBE0 single point (13 atoms, 4×4×4 k-mesh, spin-polarised): 83 s on 16 vCPUs (AMD EPYC).", "PBE0 single point, 3 runs (26 atoms, 32 k-points, spin-polarised): 6.3 to 17 min each on 32 vCPUs, summing to 30 min.", "PBE0 relaxation (26 atoms, 32 k-points, spin-polarised, 15 steps): 4.3 h on 32 vCPUs (Intel Xeon).", "PBE0 relaxation (13 atoms, 4×4×4 k-mesh, spin-polarised, 5 steps): 3.2 min on 16 vCPUs (Intel Xeon).", "PBE0 relaxation (26 atoms, 32 k-points, spin-polarised, 7 steps): 8.8 min on 32 vCPUs (AMD EPYC).", "r²SCAN single point with band energies, 3 runs (13 atoms, 7×7×7 k-mesh, spin-polarised): from 16 s (bands at 9 k-points) to 29 s (bands at 176 k-points) on 16 vCPUs (AMD EPYC), summing to 67 s.", "PBE0 single point with band energies (13 atoms, 4×4×4 k-mesh, bands at 4 k-points, spin-polarised): 1.7 min on 16 vCPUs (AMD EPYC).", "Together these used 167 vCPU-hours."]}}